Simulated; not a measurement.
{"formula": "V3SnN", "space_group": "Cmcm", "property": "altermagnetism and spin splitting", "method": {"name": "r²SCAN", "program": "dft", "known_error": "Its classing of a given order agreed with a second analysis for all 137 antiferromagnets in our tests, so it is as sure as the calculated order and structure."}, "notes": ["In the calculated order, spins are opposed in all of the V2–V2 pairs at 2.56 Å and in all of the V1–V2 pairs at 2.71 Å. An element's sites are numbered as they come in the structure. The real crystal's pattern can be another.", "The values leave out spin–orbit coupling.", "The remaining notes are on the crystal's structure and ground state.", "r²SCAN can give a metal moments that are too large, or that the real one lacks, and can choose the wrong order."], "structure": {"cell": {"a": 3.087, "b": 11.343, "c": 7.873}, "sites": [["V", "4c", 0, 0.03, 0.25], ["V", "8f", 0, 0.3922, 0.0488], ["Sn", "4c", 0, 0.7388, 0.25], ["N", "4a", 0, 0, 0]], "relaxed_in": "r²SCAN", "starting_structure": "a calculated one from the Open Quantum Materials Database"}, "values": {"is_altermagnet": false, "largest_spin_moment_within_a_sphere_μB": 1.01}, "ground_state": {"method": "r²SCAN", "program": "dft", "energy_above_hull_meV_per_atom": 104, "magnetic_order": "antiferromagnetic"}, "notes_on_the_results": {"notes": ["It isn't an altermagnet, since a translation takes one spin's atoms to the other's, which makes the two spins' bands the same at every k-point. None of the orders that were searched is one."]}}